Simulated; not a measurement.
{"formula": "Zr3IrPd2", "space_group": "Cmmm", "property": "electric field gradients and quadrupole couplings", "method": {"name": "r²SCAN", "program": "our DFT code", "known_error": "These runs use's own PAW data, which differ from the ground state's."}, "notes": ["The gradients are for atoms at rest. Vzz is the tensor's principal value of largest size. A coupling is the size of eQVzz/h, for the isotope's tabulated quadrupole moment Q (Stone, IAEA, INDC(NDS)-0833, 2021). A site's number counts its element's sites in the structure's order.", "Spin–orbit coupling is left out, which can move the gradients at and beside Ir. In our tests it moved some heavy elements' by next to nothing, and Bi's in Bi₂Se₃ by over half."], "caution": "Some of these results are doubtful; see the notes after them.", "values": {"sites": {"Zr1": {"Vzz_1e21_V_per_m2": -7.55, "asymmetry": 0.79, "isotope": "91Zr", "quadrupole_coupling_size_MHz": 32.1, "highest_NQR_line_MHz": 8.79}, "Zr2": {"Vzz_1e21_V_per_m2": -4.82, "asymmetry": 0.28, "isotope": "91Zr", "quadrupole_coupling_size_MHz": 20.5, "highest_NQR_line_MHz": 6.06}, "Ir": {"Vzz_1e21_V_per_m2": 2.62, "asymmetry": 0.67, "Vzz_axis": "along c (towards a neighbouring Ir)", "isotope": "191Ir", "quadrupole_coupling_size_MHz": 51.8, "highest_NQR_line_MHz": 27.8}, "Pd": {"Vzz_1e21_V_per_m2": 1.65, "asymmetry": 0.65, "isotope": "105Pd", "quadrupole_coupling_size_MHz": 26.3, "highest_NQR_line_MHz": 7.38}}}, "structure": {"cell": {"a": 4.731, "b": 14.935, "c": 3.122}, "sites": [["Zr", "2a", 0, 0, 0], ["Zr", "4i", 0, 0.3439, 0], ["Ir", "2c", 0.5, 0, 0.5], ["Pd", "4j", 0, 0.1859, 0.5]], "relaxed_in": "r²SCAN", "starting_structure": "a calculated one from the Alexandria database"}, "ground_state": {"method": "r²SCAN", "program": "our DFT code", "energy_above_hull_meV_per_atom": 85, "magnetic_order": "none"}, "notes_on_the_results": {"notes": ["By Löwdin's projections in our DFT code, Ir's d orbitals hold 7.99 electrons, and dxy + dx²−y² − (dxz + dyz)/2 − dz² is +0.06, with z along the axis of Vzz. These counts move charge from anions to cations, so they compare only between sites with like neighbours, and to about 0.03 electron. A positive imbalance makes Vzz more positive, but uneven p orbitals, which aren't counted, often outweigh it.", "The gradient at Pd is what is left of large parts that cancel. In our repeats of gradients over 0.3 × 10²¹ V/m² that passed our other checks, our DFT code's and VASP's sizes differed by over a quarter at 3 of 36 sites of Pd.", "The gradient at Ir is less sure than the known error says.", "At Zr1, Zr2 and Pd, a coarser mesh of k-points may change the gradient by up to a quarter, or by 0.04 × 10²¹ V/m² where it is small."]}, "run_times": {"this_property": ["Our DFT code, r²SCAN single point with electric field gradients (6 atoms, 3,648 k-points): 83 s on 4 vCPUs (Intel Xeon).", "Our DFT code, r²SCAN single point with electric field gradients on a coarser k-mesh as a check (6 atoms, 1,800 k-points): 78 s on 4 vCPUs (Intel Xeon).", "Our DFT code, r²SCAN single point (6 atoms, 768 k-points): 27 s on 4 vCPUs (AMD EPYC).", "Together these used 13 vCPU-minutes."]}}